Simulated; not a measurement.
{"formula": "TiNiSn", "space_group": "F-43m", "property": "relaxed structure and ground state", "method": {"name": "PBE", "program": "dft", "in_general": "The crystal is relaxed with density functional theory in a plane-wave PAW code, using PBE, a GGA functional, with spin. DFT starts from a learned potential's guess (PET-MAD or PET-OMat) where that lies near the starting structure, and from the starting structure too where the guess goes far. A few collinear magnetic orders are tried wherever a moment survives, and the relaxation keeps the starting symmetry unless such an order lowers it. All this is at 0 K, for perfectly ordered crystals, without zero-point energy, spin–orbit coupling, a Hubbard U or long-range dispersion forces."}, "structure": {"cell": {"a": 5.95}, "sites": [["Ti", "4a", 0, 0, 0], ["Ni", "4c", 0.25, 0.25, 0.25], ["Sn", "4b", 0.5, 0.5, 0.5]], "relaxed_in": "PBE", "starting_structure": "a calculated one from the Materials Project", "before_relaxation": {"space_group": "F-43m", "cell": {"a": 5.907}, "sites": [["Ti", "4a", 0, 0, 0], ["Ni", "4c", 0.25, 0.25, 0.25], ["Sn", "4b", 0.5, 0.5, 0.5]]}}, "values": {"volume_Å3_per_atom": 17.56, "density_g_per_cm3": 7.1, "formation_energy_eV_per_atom": -0.535, "band_gap_eV": 0.45, "least_direct_gap_eV": 1.2, "magnetic_order": "none"}, "notes_on_the_results": {"notes": ["Relaxed TiNiSn: space group F-43m, 3 atoms in the primitive cell, 17.56 Å³ per atom, 7.10 g/cm³", "Neighbours: Ti has 4 Ni at 2.58 Å and 6 Sn at 2.98 Å. Ni has 4 Sn at 2.58 Å and 4 Ti at 2.58 Å. Sn has 4 Ni at 2.58 Å and 6 Ti at 2.98 Å.", "Formation energy: −0.535 eV per atom, from hcp Ti (space group P6_3/mmc), ferromagnetic fcc Ni (space group Fm-3m) and grey Sn (space group Fd-3m).", "Magnetism: no moments survive from a start with parallel spins.", "Band gap (PBE): 0.45 eV, indirect, from Γ to X. The least direct gap is 1.20 eV, at X."]}, "run_times": {"this_calculation": ["PBE single point, 3 runs (3 atoms): from 1 s (9×9×9 k-mesh) to 2 s (1,024 k-points) on 4 vCPUs (Intel Xeon), summing to 5 s.", "PBE relaxation (3 atoms, 7×7×7 k-mesh, 4 steps): 5 s on 4 vCPUs (Intel Xeon).", "PBE single point with band energies, 3 runs (3 atoms, 432 k-points): from 2 s (bands at 29 k-points) to 3 s (bands at 97 k-points) on 4 vCPUs (Intel Xeon), summing to 7 s.", "Together these used 68 vCPU-seconds."]}}